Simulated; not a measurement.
{"formula": "Ca2SiO4", "space_group": "I4/mmm", "property": "point defect", "of": {"defect": "Cl on O's site", "site": ["O", "4e", 0, 0, 0.1553]}, "method": {"name": "DD-RSH-CAM supercell at one k-point, with the atoms held where r²SCAN left them after a search in PBEsol, and corrected for its size", "program": "VASP 6.6.1, with our DFT code for the band gap and the permittivities, and pydefect 0.10.1 for the correction", "known_error": "Seventeen donors' levels were 0.19 eV from measured ones on average, but the six deeper than 0.1 eV were 0.4 off and the worst 1.7."}, "notes": ["The remaining notes are on the crystal's structure and ground state.", "The gap in r²SCAN is typically 20 to 30% too narrow, by our tests."], "caution": "Some of these results are doubtful; see the notes after them.", "structure": {"cell": {"a": 3.567, "c": 11.637}, "sites": [["Ca", "4e", 0, 0, 0.3538], ["Si", "2a", 0, 0, 0], ["O", "4c", 0, 0.5, 0], ["O", "4e", 0, 0, 0.1553]], "relaxed_in": "r²SCAN", "starting_structure": "a calculated one from the Materials Project"}, "values": {"stable_charges": null, "transition_levels": null}, "ground_state": {"method": "r²SCAN", "program": "our DFT code", "energy_above_hull_meV_per_atom": 153, "magnetic_order": "none"}, "notes_on_the_results": {"notes": ["Charges from +1 to −1 were calculated, in a supercell of 63 atoms whose images lie 9.5 Å apart. There, at one mean-value k-point, away from Γ, VASP relaxed ten defect structures with PBEsol, and then, with r²SCAN, the best at each charge that the defect held. A relaxation stops, often at its first step in the second functional, once it is predicted to gain under 4 meV more in the first or 8 meV in the second, and that gain is counted. One that runs out of steps may have up to 50 meV left. The size correction (after Kumagai and Oba) uses a static permittivity of 11.7 to 16.3 by axis. Of two sites it is on the one that is lowest at a charge of +1, by 3.14 eV in PBEsol. Its other charges were started only there, and on another site its levels may differ.", "VASP then ran DD-RSH-CAM on two of the defect's structures and on the perfect cell, with the atoms held. Those are the states that were stable in r²SCAN or might become so, and the hybrid hasn't tested any other charge. The valence-band top is the perfect cell's highest level, moved by r²SCAN's step from its k-point to the true top, and the gap of 7.9 eV is DD-RSH-CAM's by our DFT code. DD-RSH-CAM's share of exact exchange falls from 100% at short range to 29% at long range, which is the inverse of the crystal's electronic permittivity, and is half way between at 0.3 Å.", "Its levels in DD-RSH-CAM aren't settled, since at a charge of 0 a carrier has a wide orbital, which in so small a cell gains up to 0.6 eV too much by exchange with itself.", "Counting from the valence-band top, the study from r²SCAN's energies, in HSE06's gap of 6.1 eV, has (+1/0) shallow, about 0.04 eV from the conduction-band bottom by a hydrogen-like model.", "These further numbers aren't settled. By DD-RSH-CAM's own states, at +1 and 0, (+1/0) lies 0.27 eV below the conduction-band bottom. The energy of so spread an electron depends on the cell. At its one k-point, the perfect crystal's lowest empty level lies 0.67 eV above the conduction-band bottom, and the electron gains up to 0.58 eV by exchange with itself.", "The remaining notes are on the crystal's structure and ground state.", "The crystal lies 153 meV per atom above another structure of this formula, a measured one (COD 9014595) in space group Pnma."]}, "run_times": {"this_property": ["Our DFT code, r²SCAN DFPT permittivity and Born charges with their ground state (7 atoms, 147 k-points, further k-points of its own for the field's response): 8 s on 4 vCPUs (AMD EPYC).", "Our DFT code, RPA@r²SCAN dielectric matrix at one q-point with its ground state (7 atoms, 9 k-points, 664 empty bands, 150 eV screening cutoff): 6 s on 4 vCPUs (AMD EPYC).", "Our DFT code, DD-RSH-CAM single point (7 atoms, 64 k-points): 82 s on 16 vCPUs (AMD EPYC).", "Our DFT code, DD-RSH-CAM's screened stand-in single point with band energies (7 atoms, 64 k-points, bands at 2 k-points): 1.8 min on 16 vCPUs (AMD EPYC).", "Our DFT code, r²SCAN single point (7 atoms, 147 k-points): 5 s on 4 vCPUs (AMD EPYC).", "Our DFT code, HSE06 single point with band energies (7 atoms, 64 k-points, bands at 2 k-points): 86 s on 16 vCPUs (AMD EPYC).", "Our DFT code, r²SCAN single point with band energies (7 atoms, 243 k-points, bands at 4 k-points): 5 s on 4 vCPUs (AMD EPYC).", "Our DFT code, r²SCAN DFPT Γ-point phonons, permittivity and Born charges with their ground state (7 atoms, 147 k-points, further k-points of its own for the field's response): 17 s on 4 vCPUs (AMD EPYC).", "pydefect, finite-size charge corrections, 10 runs: 2 to 3 s each on 4 vCPUs, summing to 21 s.", "Its runs, timed or not, include those on the perfect crystal, and the semilocal search for the defect's structures."]}}